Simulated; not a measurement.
{"series": "H that takes the H off one passivated site (at H122, a dangling bond on Si, backed by two Si and one O) in a stack of HfO₂ on Si(001), by that H", "what_changes": "that H", "about": "These values are gathered from the members' own records, and the series may have further members that aren't given here. A pair of members is compared in the methods that have both. The methods disagree on it if two put it in opposite orders, each by more than any stated margin, and it's otherwise too close to tell if one is within that margin. Signs are counted likewise. A percentage is null where the mean size is within the margin. Agreement between methods doesn't show that they're right.", "quantities": [{"quantity": "the barrier from the start, in eV", "methods_and_checks": ["Plane-wave PAW DFT, with waves that fade out about a cutoff of 510 eV and end at 561, the one k-point (¼, ¼, ¼) and 0.01 eV of Gaussian smearing. A learned potential proposed each route, and r²SCAN and HSE06 each relaxed its ends and its elastic band, unless a member's note says otherwise. The other hybrids are single points on HSE06's path, and the other functionals on r²SCAN's. Each member has its own lowest route, so the partner atoms can differ, as well as what the series changes. A route has a start and an end. Each is this route's own local minimum, with the reactants or the products side by side, and their lowest form can lie well under it. A site alone was relaxed once from the clean stack's structure, with no search for lower forms. Against 10 measured activation energies of H₂'s reaction with dangling bonds and of the H's loss, with zero-point terms, HSE06 was 0.35 eV off on average (16% of their size). That missed our marks, but beat predicting no change between like cases. The others' mean misses were: HISS 0.36 eV (17%), r²SCAN 0.39 eV (18%). At the Si and Ge of a channel, its barriers counted from H₂ in the gas were on average 0.33 eV too low (21%), and its energies to free an H atom 0.48 eV too high (18%). Some of the measured barriers count from H₂ dissolved in the oxide, which could move that first error by 0.1 eV (6%) either way. Those are all in Si, SiGe, SiC or SiO₂, and no other material's, passivant's or step's energy was checked. For HfO₂ on Si(001), the HSE06 barrier for holes from Si into amorphous HfO₂, as a mean over its interfaces, is 0.20 eV (8%) under the median of 6 laboratories' measurements, which span 0.6 eV. For HfO₂ on Si(001), the HSE06 barrier for electrons from the valence edge of Si into amorphous HfO₂, as a mean over its interfaces, is 0.07 eV (2%) under one laboratory's measurement. "], "members": [{"member": "H in a bond of the channel, with the charge +1", "note": "The step is Si–H + H in a bond of the channel → bare Si + H₂, in a cell of charge +1.", "HSE06": 1.08, "HISS": 1.26, "r²SCAN": 1.05}, {"member": "a proton on an anion", "note": "The step is Si–H + H on an anion → bare Si + H₂, in a cell of charge +1. In r²SCAN another route's start, with the reactants placed otherwise, lies 0.06 eV under this one's, so the barrier from there is that much higher. The two paths differ in whether O123–Hf211 changes, so some of the functionals' spread may come from that.", "HSE06": 1.6, "HISS": 1.77, "r²SCAN": 1.5}], "agreement": {"margin": 0.05, "all methods": {"on_each_member's_sign": {"agree": 2, "disagree": 0}, "on_each_pair's_order": {"agree": 1, "disagree": 0}}, "HISS against HSE06": {"on_each_member's_sign": {"agree": 2, "disagree": 0}, "on_each_pair's_order": {"agree": 1, "disagree": 0}, "mean_difference": 0.175, "mean_absolute_difference_as_percent_of_the_mean_size": 13.1, "mean_absolute_difference_in_changes_between_members_as_percent_of_their_mean_size": 1.9}, "r²SCAN against HSE06": {"on_each_member's_sign": {"agree": 2, "disagree": 0}, "on_each_pair's_order": {"agree": 1, "disagree": 0}, "mean_difference": -0.065, "mean_absolute_difference_as_percent_of_the_mean_size": 4.9, "mean_absolute_difference_in_changes_between_members_as_percent_of_their_mean_size": 13.5}}}, {"quantity": "the reverse barrier, in eV", "methods_and_checks": ["Plane-wave PAW DFT, with waves that fade out about a cutoff of 510 eV and end at 561, the one k-point (¼, ¼, ¼) and 0.01 eV of Gaussian smearing. A learned potential proposed each route, and r²SCAN and HSE06 each relaxed its ends and its elastic band, unless a member's note says otherwise. The other hybrids are single points on HSE06's path, and the other functionals on r²SCAN's. Each member has its own lowest route, so the partner atoms can differ, as well as what the series changes. A route has a start and an end. Each is this route's own local minimum, with the reactants or the products side by side, and their lowest form can lie well under it. A site alone was relaxed once from the clean stack's structure, with no search for lower forms. Against 10 measured activation energies of H₂'s reaction with dangling bonds and of the H's loss, with zero-point terms, HSE06 was 0.35 eV off on average (16% of their size). That missed our marks, but beat predicting no change between like cases. The others' mean misses were: HISS 0.36 eV (17%), r²SCAN 0.39 eV (18%). At the Si and Ge of a channel, its barriers counted from H₂ in the gas were on average 0.33 eV too low (21%), and its energies to free an H atom 0.48 eV too high (18%). Some of the measured barriers count from H₂ dissolved in the oxide, which could move that first error by 0.1 eV (6%) either way. Those are all in Si, SiGe, SiC or SiO₂, and no other material's, passivant's or step's energy was checked. For HfO₂ on Si(001), the HSE06 barrier for holes from Si into amorphous HfO₂, as a mean over its interfaces, is 0.20 eV (8%) under the median of 6 laboratories' measurements, which span 0.6 eV. For HfO₂ on Si(001), the HSE06 barrier for electrons from the valence edge of Si into amorphous HfO₂, as a mean over its interfaces, is 0.07 eV (2%) under one laboratory's measurement. "], "members": [{"member": "H in a bond of the channel, with the charge +1", "note": "The step is Si–H + H in a bond of the channel → bare Si + H₂, in a cell of charge +1.", "HSE06": 0.74, "HISS": 0.82, "r²SCAN": 0.68}, {"member": "a proton on an anion", "note": "The step is Si–H + H on an anion → bare Si + H₂, in a cell of charge +1. In r²SCAN another route's start, with the reactants placed otherwise, lies 0.06 eV under this one's, so the barrier from there is that much higher. The two paths differ in whether O123–Hf211 changes, so some of the functionals' spread may come from that.", "HSE06": 0.08, "HISS": 0.12, "r²SCAN": 0.05}], "agreement": {"margin": 0.05, "all methods": {"on_each_member's_sign": {"agree": 1, "disagree": 0, "too_close_to_tell": 1}, "on_each_pair's_order": {"agree": 1, "disagree": 0}}, "HISS against HSE06": {"on_each_member's_sign": {"agree": 2, "disagree": 0}, "on_each_pair's_order": {"agree": 1, "disagree": 0}, "mean_difference": 0.06, "mean_absolute_difference_as_percent_of_the_mean_size": 14.6, "mean_absolute_difference_in_changes_between_members_as_percent_of_their_mean_size": 6.1}, "r²SCAN against HSE06": {"on_each_member's_sign": {"agree": 1, "disagree": 0, "too_close_to_tell": 1}, "on_each_pair's_order": {"agree": 1, "disagree": 0}, "mean_difference": -0.045, "mean_absolute_difference_as_percent_of_the_mean_size": 11.0, "mean_absolute_difference_in_changes_between_members_as_percent_of_their_mean_size": 4.5}}}, {"quantity": "the reaction energy, in eV", "methods_and_checks": ["Plane-wave PAW DFT, with waves that fade out about a cutoff of 510 eV and end at 561, the one k-point (¼, ¼, ¼) and 0.01 eV of Gaussian smearing. A learned potential proposed each route, and r²SCAN and HSE06 each relaxed its ends and its elastic band, unless a member's note says otherwise. The other hybrids are single points on HSE06's path, and the other functionals on r²SCAN's. Each member has its own lowest route, so the partner atoms can differ, as well as what the series changes. A route has a start and an end. Each is this route's own local minimum, with the reactants or the products side by side, and their lowest form can lie well under it. A site alone was relaxed once from the clean stack's structure, with no search for lower forms. Against 10 measured activation energies of H₂'s reaction with dangling bonds and of the H's loss, with zero-point terms, HSE06 was 0.35 eV off on average (16% of their size). That missed our marks, but beat predicting no change between like cases. The others' mean misses were: HISS 0.36 eV (17%), r²SCAN 0.39 eV (18%). At the Si and Ge of a channel, its barriers counted from H₂ in the gas were on average 0.33 eV too low (21%), and its energies to free an H atom 0.48 eV too high (18%). Some of the measured barriers count from H₂ dissolved in the oxide, which could move that first error by 0.1 eV (6%) either way. Those are all in Si, SiGe, SiC or SiO₂, and no other material's, passivant's or step's energy was checked. For HfO₂ on Si(001), the HSE06 barrier for holes from Si into amorphous HfO₂, as a mean over its interfaces, is 0.20 eV (8%) under the median of 6 laboratories' measurements, which span 0.6 eV. For HfO₂ on Si(001), the HSE06 barrier for electrons from the valence edge of Si into amorphous HfO₂, as a mean over its interfaces, is 0.07 eV (2%) under one laboratory's measurement. "], "members": [{"member": "H in a bond of the channel, with the charge +1", "note": "The step is Si–H + H in a bond of the channel → bare Si + H₂, in a cell of charge +1.", "HSE06": 0.34, "HISS": 0.44, "r²SCAN": 0.37}, {"member": "H in a bond of the channel, with the charge −1", "note": "The step is Si–H + H in a bond of the channel → bare Si + H₂, in a cell of charge −1. In r²SCAN H239 starts on Si16 alone, and not midway in a bond. In r²SCAN the program warned that an end may lie above its minimum, which would make the barrier from it too low. In r²SCAN the path passes a well of at least 0.71 eV, so it is more than one step, and only one of its tops was climbed. In r²SCAN the path dips at least 0.61 eV under its end on that side of the top, so the barrier from that dip is higher. The hybrids' values are single points on r²SCAN's path. In r²SCAN another route's start, with the reactants placed otherwise, lies 0.85 eV under this one's, so the barrier from there is that much higher.", "HSE06": 0.32, "HISS": 0.37, "r²SCAN": 0.27}, {"member": "a proton on an anion", "note": "The step is Si–H + H on an anion → bare Si + H₂, in a cell of charge +1. In r²SCAN another route's start, with the reactants placed otherwise, lies 0.06 eV under this one's, so the barrier from there is that much higher. The two paths differ in whether O123–Hf211 changes, so some of the functionals' spread may come from that.", "HSE06": 1.52, "HISS": 1.65, "r²SCAN": 1.45}], "agreement": {"margin": 0.05, "all methods": {"on_each_member's_sign": {"agree": 3, "disagree": 0}, "on_each_pair's_order": {"agree": 2, "disagree": 0, "too_close_to_tell": 1}}, "HISS against HSE06": {"on_each_member's_sign": {"agree": 3, "disagree": 0}, "on_each_pair's_order": {"agree": 2, "disagree": 0, "too_close_to_tell": 1}, "mean_difference": 0.0933, "mean_absolute_difference_as_percent_of_the_mean_size": 12.8, "mean_absolute_difference_in_changes_between_members_as_percent_of_their_mean_size": 6.7}, "r²SCAN against HSE06": {"on_each_member's_sign": {"agree": 3, "disagree": 0}, "on_each_pair's_order": {"agree": 2, "disagree": 0, "too_close_to_tell": 1}, "mean_difference": -0.03, "mean_absolute_difference_as_percent_of_the_mean_size": 6.9, "mean_absolute_difference_in_changes_between_members_as_percent_of_their_mean_size": 8.3}}}]}